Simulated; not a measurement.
{"formula": "ErTmO2S", "space_group": "P3m1", "property": "relaxed structure and formation energy", "method": {"name": "r²SCAN", "program": "our DFT code", "known_error": "On compounds of trivalent lanthanides with 4f in the core in our tests, it missed measured volumes by 1.5% and five formation enthalpies by 0.1 eV per atom on average. Its competing phases and elements may have used any of our builds. Put on one zero, their energies agreed within 0.13 meV per atom in nine of ten, but about one magnetic run in fifty ended in another state."}, "notes": ["A learned potential took the relaxation's first steps, and DFT finished it. No distortion of lower symmetry was looked for, except any that an order of spins or orbitals brings, so the crystal may be unstable against one.", "The hull is built from a list of measured and predicted phases of these elements, in the same method. Most of those were relaxed by a learned potential and then loosely by DFT, which in a few left the potential's cell as it was.", "A label such as O1 counts that element's sites, in the structure's order.", "Our list of phases has no other structure of this formula, so none was compared.", "Er and Tm are calculated as trivalent, with their 4f electrons held in the core, so those moments and levels are left out. Their PAW files are pslibrary's, regenerated with an added f projector that was set by agreement with VASP.", "Holding 4f in the core leaves false steps in formation energy from one lanthanide to the next. In our tests against measurement, and relative to La₂O₃, the sesquioxides in plain r²SCAN are bound too weakly by 0.4 eV for each Pr, 0.25 for Nd and 0.1 for Sm, and too strongly by up to 0.1 for Tb to Er and 0.2 for Tm. Gd's and Lu's, with 4f in the valence, are 0.15 and 0.2 too weak on that scale. The steps are smaller in alloys. The energy above the hull mostly cancels these steps. A frozen 4f shell overstates the lanthanides' contraction. In our r²SCAN tests against measured cells, insulators' volumes were typically 2% too large with Pr or Nd and 1 to 2% too small with Dy to Tm, against 0.5% too large with Y, La or Lu. Tm's empty 4f level may really lie below the conduction band, and narrow the gap.", "The gap in r²SCAN is usually too narrow, unless a real 4f level lies inside it."], "values": {"formation_energy_eV_per_atom": -3.595, "energy_above_hull_meV_per_atom": 1, "band_gap_eV": 3.46, "gap_is_direct": false, "least_direct_gap_eV": 3.65, "density_g_per_cm3": 8.49, "volume_Å3_per_atom": 15.65, "magnetic_order_without_4f_moments": "none", "dimensions_of_bonding": 3, "is_polar": true, "nearest_neighbours_Å": {"Tm–O": 2.22, "Er–O": 2.23, "Tm–S": 2.83}, "neighbours": {"Er": "4 O (3 at 2.23 and 1 at 2.26 Å) and 3 S at 2.84 Å", "Tm": "4 O (3 at 2.22 and 1 at 2.23 Å) and 3 S at 2.83 Å", "O1": "3 Tm at 2.22 Å and 1 Er at 2.26 Å", "O2": "3 Er at 2.23 Å and 1 Tm at 2.23 Å", "S": "3 Tm at 2.83 Å and 3 Er at 2.84 Å"}, "shortest_distances_of_other_pairs_Å": {"Er–Tm": 3.54, "Er–Er": 3.73, "Tm–Tm": 3.73}, "lowest_mixture_of_other_formulas": [{"formula": "Er2O2S", "space_group": "P-3m1", "share_of_atoms": 0.5, "formation_energy_eV_per_atom": -3.585, "structure_is_from": "the Materials Project"}, {"formula": "Tm2O2S", "space_group": "P-3m1", "share_of_atoms": 0.5, "formation_energy_eV_per_atom": -3.606, "structure_is_from": "the Materials Project"}], "energy_above_that_mixture_meV_per_atom": 1}, "structure": {"cell": {"a": 3.727, "c": 6.506}, "sites": [["Er", "1a", 0, 0, 0], ["Tm", "1b", "1/3", "2/3", 0.4323], ["O", "1a", 0, 0, 0.3467], ["O", "1b", "1/3", "2/3", 0.0888], ["S", "1c", "2/3", "1/3", 0.7155]], "relaxed_in": "r²SCAN", "before_relaxation": {"source": "a calculated one from the Open Quantum Materials Database", "space_group": "P3m1", "cell": {"a": 3.734, "c": 6.505}, "sites": [["Er", "1a", 0, 0, 0], ["Tm", "1b", "1/3", "2/3", 0.4342], ["O", "1a", 0, 0, 0.3483], ["O", "1b", "1/3", "2/3", 0.089], ["S", "1c", "2/3", "1/3", 0.7165]]}}, "notes_on_the_results": {"notes": ["Through its 4 O and 3 S, Er shares edges with 6 Er and 6 Tm, and corners with 3 Tm. Through its 4 O and 3 S, Tm shares edges with 6 Er and 6 Tm, and corners with 3 Er.", "The formation energy is relative to hcp Er (taken without spin, though weak 5d moments would lower that metal by about 20 meV per atom in r²SCAN with 4f frozen), hcp Tm (taken without spin, though weak 5d moments would lower that metal by about 25 meV per atom in r²SCAN with 4f frozen), O₂ molecules and orthorhombic S₈.", "No moments survive from a start with parallel spins.", "The band gap is indirect, from A to K. The least direct gap lies at Γ."]}, "run_times": {"relaxation_and_ground_state": ["The learned potential PET-OMat, first guess at the structure, which DFT may not use (5 atoms): 11 s on 4 vCPUs (AMD EPYC).", "Our DFT code, r²SCAN single point, 2 runs (5 atoms): 9 s (144 k-points, spin-polarised) and 15 s (576 k-points) on 4 vCPUs (Intel Xeon).", "Our DFT code, r²SCAN relaxation (5 atoms, 144 k-points, 6 steps): 8 s on 4 vCPUs (Intel Xeon).", "Our DFT code, r²SCAN single point with band energies, 3 runs (5 atoms, 144 k-points): from 5 s (bands at 29 k-points) to 14 s (bands at 126 k-points) on 4 vCPUs (Intel Xeon), summing to 28 s.", "Together these used 4.7 vCPU-minutes."]}}